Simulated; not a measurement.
{"formula": "Rb2CuCl4", "space_group": "P4/mmm", "property": "magnetic ground state among collinear orders", "method": {"name": "r²SCAN+rVV10", "program": "dft", "known_error": "On insulators without a U in our tests, it told rightly whether a magnet has a net moment or is an antiferromagnet in 124 of 135, missed measured ordered moments by 0.4 μB on average, and gave an order to 9 of 22 that really have none. Its competing phases and elements may have used any of our builds. Put on one zero, their energies agreed within 0.13 meV per atom in nine of ten, but about one magnetic run in fifty ended in another state."}, "notes": ["The moments are spins alone, and a site's is that within a sphere whose radius is about 0.4 of its atom's shortest bond.", "Without a U, the gap in r²SCAN+rVV10 of a compound with moments on an open d shell can be several times too narrow."], "caution": "Some of these results are doubtful; see the notes after them.", "structure": {"cell": {"a": 7.245, "c": 4.21}, "sites": [["Rb", "2e", 0, 0.5, 0.5], ["Cu", "1a", 0, 0, 0], ["Cl", "4j", 0.222, 0.222, 0]], "relaxed_in": "r²SCAN+rVV10", "starting_structure": "a calculated one from the Alexandria database"}, "values": {"magnetic_order": "antiferromagnetic", "kind_of_order_is_decided_in_this_method": true, "net_moment_μB_per_formula_unit": 0.0, "site_moments_μB": {"Cu": [0.55, -0.55], "Cl": [0.09, -0.09]}, "list_of_orders": [{"order": "the ground state's order (spins opposed in all of the Cu–Cu pairs at 4.21 Å and all at 7.25 Å)", "energy_meV_per_magnetic_atom": -7.8}, {"order": "spins opposed in none of the Cu–Cu pairs at 4.21 Å and all at 7.25 Å", "energy_meV_per_magnetic_atom": -7.5}, {"order": "spins opposed in all of the Cu–Cu pairs at 4.21 Å and half at 7.25 Å", "energy_meV_per_magnetic_atom": -4.1}, {"order": "spins opposed in none of the Cu–Cu pairs at 4.21 Å and half at 7.25 Å", "energy_meV_per_magnetic_atom": -3.8}, {"order": "parallel spins", "energy_meV_per_magnetic_atom": 0}]}, "ground_state": {"method": "r²SCAN+rVV10", "program": "dft", "energy_above_hull_meV_per_atom": 29}, "notes_on_the_results": {"notes": ["By their coarse meshes of k-points, the list's energies can be several meV off.", "The crystal lies 29 meV per atom above another structure of this formula, a measured one (COD 1528214) in space group Cmce.", "Spins are opposed in all of the Cu–Cu pairs at 4.21 Å. The spins form alternating (111) layers, 3.3 Å apart.", "This is the lowest state found from seven collinear starts. The list's distances and energies, per Cu, are from rougher runs with fewer k-points, on the structure relaxed from parallel spins. With the full k-points, and relaxed only where that promised a gain, this state lies 7.7 meV per Cu below parallel spins. Relaxing this order promised next to no gain, so its structure is the one to which the parallel start relaxed. The list leaves out further states, from −0.3 up."]}}